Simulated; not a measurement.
{"formula": "MgRh3Al2", "space_group": "P4/mmm", "property": "Bader charges", "method": {"name": "r²SCAN, with Bader's analysis of the density", "program": "our DFT code", "known_error": "In our tests on over 100 crystals, our DFT code's and VASP's mean charges of an element differed by 0.01 e in the median, and by about 0.3 e at most, in perchlorates, where our DFT code's match a calculation with all the electrons."}, "notes": ["A Bader charge is not an oxidation state: in a salt it's usually smaller, and in an alloy it also counts how the atoms share the space.", "Our own script averages the atoms' charges, and gives any maximum of the density on a bond between two like atoms of a non-metal or metalloid to those atoms.", "Electrons between the atoms, as in an electride, count as an atom's unless the density has a maximum there."], "values": {"mean_charges_e": {"Mg": 1.59, "Rh": -1.91, "Al": 2.06}, "mean_basin_volumes_Å3": {"Mg": 5.0, "Rh": 22.2, "Al": 5.1}}, "structure": {"cell": {"a": 2.998, "c": 9.117}, "sites": [["Mg", "1a", 0, 0, 0], ["Rh", "1d", 0.5, 0.5, 0.5], ["Rh", "2h", 0.5, 0.5, 0.1805], ["Al", "2g", 0, 0, 0.3334]], "relaxed_in": "r²SCAN", "starting_structure": "a calculated one from the Open Quantum Materials Database"}, "ground_state": {"method": "r²SCAN", "program": "our DFT code", "energy_above_hull_meV_per_atom": 6, "magnetic_order": "none"}, "notes_on_the_results": {"notes": ["The remaining notes are on the crystal's structure and ground state.", "The crystal lies 6 meV per atom above another structure of this formula, one built by analogy with a form of Y₃MgAl₂, in space group P-3m1."]}, "run_times": {"this_property": ["Our DFT code, r²SCAN single point with Bader charges (6 atoms, 1,152 k-points): 15 s on 4 vCPUs (AMD EPYC)."]}}